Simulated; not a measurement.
{"formula": "Gd3Mg3InGa2", "space_group": "P-62m", "property": "electric field gradients and quadrupole couplings", "method": {"name": "r²SCAN", "program": "dft", "known_error": "In our tests on 74 crystals, none a known magnet or with a U, 83 quadrupole couplings lay typically 10% from the measured ones, but small ones can be far off, and in four salts with nearly degenerate d orbitals Fe's Mössbauer splittings were mostly 1.6 to 3 times too large."}, "notes": ["The gradients are for atoms at rest. Vzz is the tensor's principal value of largest size. A coupling is the size of eQVzz/h, for the isotope's tabulated quadrupole moment Q (Stone, IAEA, INDC(NDS)-0833, 2021).", "Spin–orbit coupling is left out, which can move the gradients at and beside Gd and In. In our tests it moved some heavy elements' by next to nothing, and Bi's in Bi₂Se₃ by over half.", "The gradient at Gd is less sure than the known error says: in our tests on three metals, Gd's was 0.4 to 1.6 times the measured one.", "The remaining notes are on the crystal's structure and ground state.", "r²SCAN can choose the wrong magnetic order in a metal."], "caution": "Some of these results are doubtful; see the notes after them.", "structure": {"cell": {"a": 7.37, "c": 4.569}, "sites": [["Gd", "3f", 0.4369, 0, 0], ["Mg", "3g", 0.7512, 0, 0.5], ["In", "1a", 0, 0, 0], ["Ga", "2d", "1/3", "2/3", 0.5]], "relaxed_in": "r²SCAN", "starting_structure": "a calculated one from the Open Quantum Materials Database"}, "values": {"sites": {"Gd": {"Vzz_1e21_V_per_m2": 12.6, "asymmetry": 0.96, "isotope": "155Gd", "quadrupole_coupling_size_MHz": 388, "highest_NQR_line_MHz": 222}, "Mg": {"Vzz_1e21_V_per_m2": -0.24, "asymmetry": 0.87, "isotope": "25Mg", "quadrupole_coupling_size_MHz": 1.18, "highest_NQR_line_MHz": 0.318}, "In": {"Vzz_1e21_V_per_m2": -3.5, "asymmetry": 0.2, "isotope": "115In", "quadrupole_coupling_size_MHz": 65.3, "highest_NQR_line_MHz": 10.8}, "Ga": {"Vzz_1e21_V_per_m2": -4.01, "asymmetry": 0.07, "Vzz_axis": "along c", "isotope": "69Ga", "quadrupole_coupling_size_MHz": 16.6, "highest_NQR_line_MHz": 8.3}}}, "ground_state": {"method": "r²SCAN", "program": "dft", "energy_above_hull_meV_per_atom": 0, "magnetic_order": "antiferromagnetic"}, "notes_on_the_results": {"notes": ["By Löwdin's projections, Ga's p orbital along the axis of Vzz holds 1.01 electrons, and the two across it 1.02 each on average. These counts move charge from anions to cations, so they compare only between sites with like neighbours, and to about 0.03 electron. In our tests an imbalance of under 0.2 electron followed the gradient poorly.", "At Gd, Mg and In, a coarser mesh of k-points may change the gradient by up to a quarter, or by 0.04 × 10²¹ V/m² where it is small.", "The gradients are those of the magnetic state, whose order, uneven filling of the orbitals or slight distortion can give a site a gradient or an asymmetry that the structure's symmetry forbids. Where it makes a site's atoms differ, the largest is given. Vzz runs from −0.24 to −0.21 at Mg. An NQR line leaves out the hyperfine field of that order, which would split it.", "Where the asymmetry is near 1, Vzz's sign and axis say little."]}, "run_times": {"this_property": ["r²SCAN single point with electric field gradients, 2 runs (18 atoms, spin-polarised): 2.3 min (440 k-points) and 2.8 min (210 k-points) on 16 vCPUs (Intel Xeon).", "r²SCAN single point (18 atoms, 264 k-points, spin-polarised): 3.1 min on 16 vCPUs (Intel Xeon).", "Together these used 2.2 vCPU-hours."]}}